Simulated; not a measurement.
{"material": "amorphous SiO₂/largely crystalline HfO₂ with an oxide layer of 75% Dy and 25% Rb", "family": "dipole layers between amorphous silica and largely crystalline hafnia", "design": {"dopant": "Rb", "codopant": "Dy", "share": 75}, "added_cations_1e14_per_cm2": {"Dy": 5.44, "Rb": 1.81}, "method": "Learned potentials made this structure. NEP89 quenched the two films, and PET-MAD relaxed them, and then, with every mass set to 25 u, melted the middle of the stack at 5000 K, held it at 3200 K for 4.5 ps, cooled it to 1400 K in 9 ps and then to 100 K, and relaxed it. r²SCAN in our DFT code at 500 eV (PAW, Γ point, dipole correction) then relaxed it for up to 12 steps, towards 0.12 eV/Å. Atoms tagged 0 stayed where the potentials put them, and those tagged 2 moved as one body. The undoped stacks' and crystalline oxides' values were calculated beforehand in our DFT code, with the same PAW files. A threshold shift is the vacuum step of a blank, which is the same stack with a layer of HfO₂, less this stack's. The learned potential is poor for open 4f shells, so it melted Y in place of Dy, and only the DFT relaxation tells the two apart. There Dy is trivalent, with its 4f electrons held in the core, so their levels are left out of the gap.", "check_against_measurements": "This method missed its check: for six elements, differences between mean shifts were 0.32 V off, where 0.25 was allowed and predicting no change gives 0.44. That supports a large change's direction, and not its size. The other quantities are unchecked. Measured with Dy alone, in other stacks: about −0.25 V from a 1 nm cap, of which an unknown share reached the interface (Van Elshocht et al., Journal of Vacuum Science and Technology B 27, 209, 2009). No measured shift was compared for Rb.", "limits": "There is no silicon channel, gate metal or fixed charge, and the layer was put at the interface by hand. The potentials have no explicit long-range electrostatics. PET-MAD's energies favour large dipoles more than r²SCAN's do, so it probably exaggerates differences between layers. The slab's free faces can set its gap. The melt's height is fixed by an assumed volume for each oxide, which the added thickness mostly repeats.", "note": "This is one small glass. Its step scatters from glass to glass by 0.6 to 1.2 V, depending on the layer, so only the mean of many is a prediction. A state's shares are as our DFT code divides it among the atoms, and another division would give other shares.", "caution": "Some of these results are doubtful; see the notes after them.", "zero_of_the_shifts": "The blank only adds HfO₂ to HfO₂, which should shift nothing, yet its vacuum step lies 0.26 ± 0.05 V from that of the stack with no layer, for an unknown cause. So the zero of these shifts is unsure by about that much, and those from the blank were mostly more negative than the measured ones.", "threshold_shift_of_all_cells_V": {"mean": -0.789, "standard_error": 0.092, "cells": 127, "mean_from_the_stack_with_no_layer": -0.521}, "r2SCAN": {"vacuum_step_hafnia_less_silica_eV": -1.006, "slab_gap_eV": 4.028, "highest_filled_state_shares": {"O": 0.93, "Si": 0.0, "Hf": 0.02, "Dy": 0.04, "Rb": 0.01}, "lowest_empty_state_shares": {"O": 0.4, "Si": 0.0, "Hf": 0.6, "Dy": 0.0, "Rb": 0.0}, "threshold_shift_V": 0.03, "largest_force_left_eV_per_angstrom": 0.322, "dopants": {"Dy": {"effective_coordination_number": 5.96, "oxygen_bond_angstrom": 2.279, "share_of_its_oxygens_on_Si": 0.32, "share_of_its_oxygens_on_Hf": 0.79}, "Rb": {"effective_coordination_number": 7.23, "oxygen_bond_angstrom": 3.101, "share_of_its_oxygens_on_Si": 0.69, "share_of_its_oxygens_on_Hf": 0.38}}, "Si_O_Si_bridges": 43, "oxygens_on_one_Si": 10, "O_O_bonds": 0}, "structure_from_the_learned_potentials": {"cell_angstrom": [10.5, 10.5, 29.0], "elements": "O O O O O O Si O Si Si Si O O O O O Si Si Si O O O O O O Si Si Si O O O Si O O O O Si O O O O Si O O O O Si Si O O Si Si O O Si O O O O O Si Si Si Si O O O Si O O O Si O O Hf O O Hf O Hf O O O Hf O Hf O O O O Hf O Hf Hf Hf Hf O O O O O O Hf O O O Hf O Hf O O O O Hf O O Hf Hf O O O Hf O O Hf O Hf O O O Hf Hf O O O Hf Hf O O O O Hf O O Dy Dy Dy O O O O O O Dy Dy Rb O O O O Dy Rb", "tags": "101110011011010001010010011000100001011110010000100011110011111001010101211122122221221112212111211211222111121122221212211221122111221221112221111111111111111111", "positions_angstrom": [[7.907, 2.538, 9.824], [5.072, 6.774, 6.344], [8.46, 7.462, 10.101], [7.752, 4.96, 11.216], [4.449, 6.142, 10.65], [7.881, 7.636, 6.007], [1.552, 8.604, 6.35], [6.033, 4.489, 9.272], [4.475, 4.988, 9.482], [4.148, 9.952, 6.182], [8.928, 9.091, 13.713], [2.298, 5.969, 12.121], [2.979, 3.093, 6.252], [3.659, 1.99, 12.31], [3.766, 5.393, 8.074], [9.77, 1.144, 8.439], [4.413, 2.364, 6.483], [3.937, 5.96, 12.214], [8.202, 1.289, 8.843], [3.741, 3.724, 10.26], [1.189, 4.68, 7.834], [5.832, 3.13, 6.175], [1.815, 0.309, 12.044], [2.469, 7.542, 7.214], [9.342, 5.638, 5.286], [1.135, 6.74, 11.318], [3.449, 0.449, 11.791], [9.357, 4.074, 5.733], [6.7, 7.83, 8.199], [0.802, 9.751, 7.213], [1.228, 6.511, 9.712], [0.252, 5.694, 8.694], [4.373, 0.968, 5.635], [9.897, 6.681, 7.694], [2.63, 5.498, 5.751], [6.277, 8.68, 10.751], [3.447, 0.871, 8.636], [9.35, 8.882, 15.325], [0.486, 10.0, 9.93], [6.0, 2.997, 11.449], [10.162, 6.184, 11.778], [7.42, 2.819, 6.455], [1.883, 1.278, 8.453], [4.231, 4.447, 12.741], [0.444, 3.66, 5.645], [4.423, 2.023, 8.072], [1.805, 4.212, 6.377], [0.62, 0.262, 8.453], [4.28, 9.935, 12.665], [3.784, 10.035, 7.775], [9.432, 7.019, 6.154], [6.34, 7.835, 6.621], [4.785, 6.906, 13.212], [9.616, 5.022, 9.606], [7.307, 8.598, 9.558], [0.605, 3.762, 17.627], [8.34, 2.939, 5.047], [7.462, 1.465, 7.388], [0.262, 7.01, 19.304], [3.735, 0.509, 10.186], [4.423, 3.242, 11.688], [8.899, 6.017, 10.713], [0.082, 3.337, 16.078], [3.541, 6.37, 6.8], [8.438, 3.956, 7.131], [7.817, 10.195, 9.284], [2.795, 9.296, 5.477], [6.975, 3.758, 10.4], [5.598, 9.187, 6.057], [7.629, 10.075, 13.754], [0.24, 7.899, 5.61], [0.711, 9.733, 11.522], [7.585, 3.171, 21.935], [4.276, 8.252, 16.254], [2.032, 6.534, 19.923], [8.718, 4.954, 20.263], [7.584, 10.172, 21.936], [3.746, 1.417, 22.432], [3.526, 1.44, 20.34], [1.081, 6.666, 23.527], [7.628, 1.419, 23.892], [10.113, 6.668, 22.133], [10.112, 3.168, 22.135], [7.346, 3.205, 19.837], [2.376, 4.917, 23.903], [1.081, 3.166, 23.528], [3.492, 4.929, 20.296], [5.671, 6.613, 18.235], [8.692, 1.403, 20.211], [7.628, 4.919, 23.89], [6.335, 3.166, 23.522], [3.019, 8.415, 20.133], [8.998, 4.918, 22.42], [2.155, 3.188, 19.866], [4.632, 4.91, 18.472], [7.359, 10.134, 19.734], [10.435, 1.417, 23.948], [9.177, 4.145, 15.691], [8.479, 10.15, 17.944], [5.189, 1.416, 23.953], [6.119, 8.508, 19.942], [8.41, 7.619, 13.252], [1.081, 10.166, 23.528], [10.434, 4.918, 23.949], [2.335, 6.67, 21.946], [2.873, 6.276, 18.157], [9.921, 5.2, 18.579], [6.181, 4.88, 19.981], [4.75, 1.474, 18.624], [10.111, 10.166, 22.136], [8.364, 6.537, 18.042], [1.001, 1.593, 19.813], [4.859, 10.167, 22.14], [6.335, 6.666, 23.521], [2.376, 1.42, 23.904], [5.188, 8.416, 23.953], [2.078, 5.513, 16.266], [8.998, 1.417, 22.42], [8.55, 3.367, 18.178], [2.333, 3.171, 21.945], [7.586, 6.671, 21.935], [7.174, 6.738, 19.737], [6.674, 5.187, 15.53], [2.376, 8.419, 23.902], [3.748, 8.416, 22.43], [8.641, 8.474, 20.158], [7.324, 3.492, 16.428], [5.188, 4.917, 23.953], [7.627, 8.418, 23.89], [3.358, 0.007, 18.253], [2.119, 10.337, 19.785], [4.904, 6.63, 15.378], [10.434, 8.416, 23.95], [4.859, 3.167, 22.14], [0.195, 6.377, 16.745], [6.335, 10.166, 23.522], [8.999, 8.417, 22.42], [0.693, 9.87, 18.501], [2.792, 6.589, 14.91], [4.156, 5.01, 16.456], [4.86, 6.666, 22.138], [3.746, 4.916, 22.432], [2.333, 10.173, 21.946], [3.428, 3.093, 18.339], [9.834, 8.334, 17.902], [4.537, 8.531, 18.308], [8.394, 6.539, 15.268], [5.961, 3.22, 18.036], [10.339, 1.762, 16.153], [6.627, 7.894, 15.276], [6.183, 1.47, 20.016], [10.014, 9.762, 12.633], [0.911, 4.74, 19.976], [7.231, 10.119, 16.03], [9.965, 1.32, 18.293], [2.14, 9.374, 14.957], [1.381, 8.277, 11.677], [1.275, 3.966, 15.176], [6.992, 1.743, 15.784], [5.93, 10.364, 17.982], [6.094, 8.709, 12.83], [0.927, 3.263, 12.574]]}, "structure_after_r2SCAN": {"cell_angstrom": [10.5, 10.5, 29.0], "elements": "O O O O O O Si O Si Si Si O O O O O Si Si Si O O O O O O Si Si Si O O O Si O O O O Si O O O O Si O O O O Si Si O O Si Si O O Si O O O O O Si Si Si Si O O O Si O O O Si O O Hf O O Hf O Hf O O O Hf O Hf O O O O Hf O Hf Hf Hf Hf O O O O O O Hf O O O Hf O Hf O O O O Hf O O Hf Hf O O O Hf O O Hf O Hf O O O Hf Hf O O O Hf Hf O O O O Hf O O Dy Dy Dy O O O O O O Dy Dy Rb O O O O Dy Rb", "tags": "101110011011010001010010011000100001011110010000100011110011111001010101211122122221221112212111211211222111121122221212211221122111221221112221111111111111111111", "positions_angstrom": [[7.84, 2.516, 9.838], [5.072, 6.774, 6.344], [8.365, 7.462, 10.084], [7.7, 4.936, 11.187], [4.359, 6.255, 10.574], [7.881, 7.636, 6.007], [1.552, 8.604, 6.35], [5.99, 4.5, 9.28], [4.45, 5.041, 9.484], [4.148, 9.952, 6.182], [8.605, 9.587, 13.464], [2.163, 6.005, 12.09], [2.979, 3.093, 6.252], [3.393, 2.232, 12.285], [3.766, 5.393, 8.074], [9.77, 1.144, 8.439], [4.413, 2.364, 6.483], [3.799, 6.113, 12.117], [8.202, 1.289, 8.843], [3.674, 3.822, 10.256], [1.189, 4.68, 7.834], [5.832, 3.13, 6.175], [1.723, 0.374, 12.009], [2.469, 7.542, 7.214], [9.342, 5.638, 5.286], [0.978, 6.8, 11.344], [3.329, 0.665, 11.798], [9.357, 4.074, 5.733], [6.7, 7.83, 8.199], [0.802, 9.751, 7.213], [1.143, 6.564, 9.737], [0.252, 5.694, 8.694], [4.373, 0.968, 5.635], [9.897, 6.681, 7.694], [2.63, 5.498, 5.751], [6.089, 8.771, 10.527], [3.447, 0.871, 8.636], [9.079, 9.347, 14.997], [0.49, 9.976, 9.879], [5.883, 3.016, 11.462], [10.011, 6.211, 11.779], [7.42, 2.819, 6.455], [1.883, 1.278, 8.453], [4.257, 4.662, 12.697], [0.444, 3.66, 5.645], [4.423, 2.023, 8.072], [1.805, 4.212, 6.377], [0.62, 0.262, 8.453], [4.272, 10.326, 12.729], [3.784, 10.035, 7.775], [9.432, 7.019, 6.154], [6.34, 7.835, 6.621], [4.409, 7.267, 13.04], [9.592, 5.019, 9.585], [7.269, 8.63, 9.515], [-0.324, 4.352, 17.183], [8.34, 2.939, 5.047], [7.462, 1.465, 7.388], [-0.694, 7.821, 18.658], [3.699, 0.608, 10.21], [4.323, 3.393, 11.709], [8.814, 6.012, 10.657], [-0.646, 4.036, 15.546], [3.541, 6.37, 6.8], [8.438, 3.956, 7.131], [7.85, 10.196, 9.268], [2.795, 9.296, 5.477], [6.894, 3.73, 10.41], [5.598, 9.187, 6.057], [7.299, 10.548, 13.424], [0.24, 7.899, 5.61], [0.591, 9.83, 11.487], [6.505, 4.005, 21.266], [3.995, 9.452, 15.658], [1.067, 7.377, 19.261], [7.689, 5.778, 19.606], [6.504, 11.006, 21.267], [2.666, 2.251, 21.763], [2.462, 2.281, 19.67], [0.0, 7.5, 22.858], [6.548, 2.253, 23.223], [9.032, 7.502, 21.464], [9.032, 4.002, 21.466], [6.349, 3.996, 19.181], [1.295, 5.751, 23.234], [0.001, 4.0, 22.859], [2.472, 5.749, 19.611], [4.737, 7.417, 17.387], [7.642, 2.193, 19.531], [6.548, 5.752, 23.222], [5.255, 3.999, 22.853], [2.029, 9.255, 19.519], [7.918, 5.751, 21.751], [1.082, 3.988, 19.15], [3.682, 5.68, 17.855], [6.349, 10.96, 19.091], [9.354, 2.25, 23.279], [8.387, 4.723, 15.15], [7.441, 10.916, 17.262], [4.108, 2.25, 23.284], [5.122, 9.25, 19.281], [8.093, 8.106, 12.958], [0.001, 10.999, 22.859], [9.354, 5.752, 23.28], [1.254, 7.504, 21.277], [2.026, 7.224, 17.507], [9.009, 5.95, 17.982], [5.184, 5.735, 19.286], [3.749, 2.309, 18.03], [9.031, 11.0, 21.468], [7.463, 7.284, 17.391], [-0.049, 2.372, 19.196], [3.779, 11.0, 21.471], [5.255, 7.499, 22.852], [1.295, 2.254, 23.236], [4.108, 9.249, 23.284], [1.344, 6.408, 15.655], [7.918, 2.251, 21.751], [7.599, 4.096, 17.562], [1.253, 4.005, 21.276], [6.506, 7.504, 21.266], [6.247, 7.537, 19.048], [5.918, 5.884, 15.101], [1.296, 9.253, 23.233], [2.667, 9.25, 21.762], [7.617, 9.277, 19.494], [6.432, 4.138, 15.806], [4.108, 5.75, 23.284], [6.547, 9.252, 23.221], [2.362, 0.818, 17.6], [1.103, 11.16, 19.135], [4.345, 7.493, 15.166], [9.354, 9.249, 23.281], [3.779, 4.0, 21.471], [-0.659, 6.893, 16.23], [5.255, 10.999, 22.853], [7.919, 9.25, 21.751], [-0.3, 10.671, 17.858], [2.156, 7.758, 14.651], [3.3, 5.758, 15.843], [3.779, 7.499, 21.47], [2.666, 5.75, 21.763], [1.253, 11.006, 21.277], [2.456, 3.936, 17.688], [8.834, 9.146, 17.264], [3.576, 9.367, 17.754], [7.853, 7.042, 14.916], [5.015, 3.977, 17.416], [9.714, 2.444, 15.524], [6.162, 8.489, 14.869], [5.126, 2.327, 19.462], [9.793, 10.138, 12.416], [-0.07, 5.595, 19.4], [5.963, 10.776, 15.433], [8.976, 2.068, 17.623], [1.353, 10.549, 14.953], [1.106, 8.335, 11.748], [0.53, 4.758, 14.695], [5.933, 2.43, 15.119], [4.941, 11.207, 17.512], [5.908, 8.939, 12.58], [0.472, 3.258, 12.336]]}, "notes_on_the_results": {"known_limit": "Where our DFT code holds a lanthanide's 4f shell in the core, it uses pslibrary's PAW files with an added f projector. That projector was set by agreement with VASP, so a repeat in VASP isn't wholly independent. "}, "run_times": ["melt and quench of 2 cells with the learned potential PET-MAD, 64 runs (162 atoms): 2,013 to 7,165 s each on 4 vCPUs (AMD EPYC, Intel Xeon).", "r²SCAN relaxation in our DFT code, 127 runs (162 atoms): 134 to 1,082 s each on 16 vCPUs (AMD EPYC, Intel Xeon).", "HSE06 single point in our DFT code, 4 runs (162 atoms): 441 to 840 s each on 16 vCPUs (AMD EPYC, Intel Xeon)."]}